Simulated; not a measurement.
{"step": "(EtCp)* → cyclo[C(CHCH3)CHCHCHCH]* + H*", "abbreviations": {"EtCp": "ethylcyclopentadienyl, C7H9"}, "face": "NiAl(100)", "about": "Part of a network of reactions for the thermal atomic layer deposition of NiAl on itself. The slab was cut from the crystal at rev-vdW-DF2's lattice (a = 2.881 Å), and is 8.6 Å thick, with its lowest 57% of atoms held and Al outermost. In rev-vdW-DF2 its surface energy is 26% above that of the lowest face that was tried, (110), at chemical potentials midway between those of the film's equilibria with its two neighbouring solids. In rev-vdW-DF2's tests of this slab with Cl, CO and an adatom, a finer k-mesh than the energies' moved an energy of adsorption by up to 0.02 eV (1.4%), a wider cell (where the site was the same) by 0.007 eV (0.4%), and more held layers by 0.03 eV (1.9%), where the percentages are of those energies' mean size.", "method": "Plane-wave PAW DFT in our DFT code. rev-vdW-DF2 made the structures and vibrations, from starts that learned potentials proposed, and r²SCAN+rVV10, optB88-vdW and RPBE are single points on those structures. optB88-vdW is close kin to rev-vdW-DF2, so their agreement shows little, and RPBE has no dispersion, so it binds large fragments too weakly. A star marks what is adsorbed. Each fragment is alone in its cell on a clean face, where a film that grows is crowded and rough. Energies are electronic, with no zero-point energy unless they say so. The slab is Al48Ni36, with its lowest 48 atoms held, in a cell of 1.00 nm² by 27.5 Å, with a dipole correction. Its k-mesh is 2×2 shifted for structures and 3×3 shifted for energies, which are extrapolated from a Gaussian smearing of 0.2 eV. Each energy had a search for lower electronic states. rev-vdW-DF2's also tested for a magnet, and the other methods have spin only where it found one. Wavenumbers are with the slab held still, so by the reduced mass the stretch of a bond to one of its atoms is too low, by up to about half where that atom is much the lighter. Reactants and products are each at their lowest found, and apart, from runs that aren't among those timed here. Atoms count as bonded within 1.22 times the sum of their covalent radii plus 0.1 Å, and hollows of different stacking aren't told apart.", "search": "The learned potential PET-MAD began 18 scans and 40 guesses with the bonds half made, and refined the lowest, which it also tried at 24 other places. Another learned potential climbed from 32 copies of the lowest tops. DFT tried 2 of the lowest paths, and a lower one may exist. Moves between sites and conformers are taken to be faster than the step. One calculator jumped between all these structures, which is the likely cause of any warning on its trajectory's energy.", "known_errors": ["Against 15 barriers of small molecules on Ru, Rh, Ir and NiAl, derived from measurements (three are those of functionals that match molecular beams, one of them RPBE), the mean absolute error was 0.41 eV (46% of the mean size) in rev-vdW-DF2, 0.50 (55%) in r²SCAN+rVV10, 0.35 (39%) in optB88-vdW and 0.16 (18%) in RPBE. On average rev-vdW-DF2 put the 7 from the gas 0.56 eV (77%) too low, the 5 splittings on the surface 0.29 eV (31%) too low and the 3 recombinations 0.28 eV (22%) too high. In rev-vdW-DF2, 29 differences between them of over 0.2 eV (0.87 on average) were 58% off, and 86% had the right sign. So rev-vdW-DF2 missed our pass mark (0.2 eV and 25%, with differences under 50% off and 85% right in sign). RPBE met it. Trends between faces are barely tested. No measured case had a halogen, a precursor or a large ligand, or was on Mo or a silicide.", "A random 162 steps were searched again on PET-MAD alone, about three times as hard and from another seed. In rev-vdW-DF2 its top was over 0.1 eV lower (about 14% of a typical barrier) in 24, and that much higher in 11. Only 10 of the lower ones were converged saddles that lead to the products, and those were at most 0.5 eV lower.", "As a test of the program alone, VASP made r²SCAN+rVV10 single points on the same structures for 1099 steps of smaller fragments without spin. Its barriers differed from our DFT code's by a mean 0.004 eV (0.6% of their mean size), and by at most 0.03."], "outcome": "The top is a saddle that was converged on DFT's forces, with a negative curvature along its mode. DFT relaxations from its two sides gave the structures before and after it. Those could stop at 0.05 eV/Å, so either may be a shelf and no true minimum.", "top_above_the_reactants_eV": {"rev-vdW-DF2": 0.81, "r²SCAN+rVV10": 0.94, "optB88-vdW": 0.79, "RPBE": 0.93, "range": "0.15 eV, 17% of their mean size (0.15 eV without RPBE)"}, "reaction_energy_eV": {"rev-vdW-DF2": -0.29, "r²SCAN+rVV10": -0.37, "optB88-vdW": -0.29, "RPBE": -0.16, "range": "0.21 eV, 76% of their mean size (0.08 eV without RPBE)", "signs": "agree"}, "rates": {"about": "By transition-state theory, at kT/h over the highest in free energy of the top and the two sides, with no tunnelling, diffusion or count of equivalent paths. Where two fragments meet, a constant is per site, and is to be multiplied by both coverages. The adsorbate's atoms vibrate harmonically on a rigid slab, with imaginary modes and those under 50 cm⁻¹ raised to that, which understates the entropy of what is loosely bound.", "°C": [200, 300, 400], "forward": {"rev-vdW-DF2_zero_point_change_to_the_top_eV": -0.21, "rev-vdW-DF2_prefactor_over_the_top_at_300_°C_per_s": "4.4e+12", "log10_rate_constant_per_s": {"rev-vdW-DF2": [6.2, 7.4, 8.2], "r²SCAN+rVV10": [4.8, 6.3, 7.3], "optB88-vdW": [6.4, 7.5, 8.4], "RPBE": [5.0, 6.4, 7.4], "range": [1.6, 1.2, 1.1], "range_without_RPBE": [1.6, 1.2, 1.1]}}, "backward": {"rev-vdW-DF2_zero_point_change_to_the_top_eV": -0.1, "rev-vdW-DF2_prefactor_over_the_top_at_300_°C_per_s": "4.8e+12", "log10_rate_constant_per_s": {"rev-vdW-DF2": [1.9, 3.8, 5.1], "r²SCAN+rVV10": [-0.3, 2.0, 3.6], "optB88-vdW": [2.2, 4.0, 5.3], "RPBE": [2.1, 3.9, 5.3], "range": [2.5, 2.0, 1.7], "range_without_RPBE": [2.5, 2.0, 1.7]}}}, "in_rev-vdW-DF2": {"apart": {"(EtCp)*": "C to 1 Al (×4)", "cyclo[C(CHCH3)CHCHCHCH]*": "C to 1 Al (×5)", "H*": "H to 1 Al"}, "along_the_path": {"before": {"eV_against_the_top_on_the_structures_mesh": -0.82, "parting_C5–H6_Å": 1.11, "bonded": "C to 1 Al (×4)"}, "top": {"eV_against_the_top_on_the_structures_mesh": 0.0, "parting_C5–H6_Å": 1.71, "bonded": "H to 1 Al; C to 1 Al (×4)"}, "after": {"eV_against_the_top_on_the_structures_mesh": -0.39, "parting_C5–H6_Å": 2.93, "bonded": "H to 1 Al; C to 1 Al (×4)"}}, "at_the_top": {"bonds_to_the_slab_Å": {"H6–Al(s)": [1.75], "C9–Al(s)": [2.09], "C11–Al(s)": [2.05], "C13–Al(s)": [2.04], "C15–Al(s)": [2.11]}, "own_bonds_Å": {"C1–C5": 1.5, "C5–C8": 1.4, "C8–C9": 1.47, "C9–C11": 1.56, "C11–C13": 1.57, "C8–C15": 1.45, "C13–C15": 1.54}, "bader_charge_e": -2.79, "bader_charges_e": {"C1": 0.02, "C5": -0.04, "C8": -0.04, "C9": -0.54, "C11": -0.6, "C13": -0.59, "C15": -0.51}, "work_function_eV": {"clean": 4.22, "with_it": 3.98}, "largest_move_of_a_slab_atom_Å": 0.14, "wavenumbers_cm-1": "822i 81 91 123 147 172 241 292 359 380 459 486 529 569 598 672 682 789 791 798 852 884 906 940 961 971 994 1013 1056 1120 1139 1165 1183 1200 1263 1316 1356 1406 1423 1476 2811 2899 2921 2937 2986 2995 3009 3052", "structure_Å": "C1 0.00 0.00 3.35; H2 0.68 -0.80 3.66; H3 -0.05 0.75 4.16; H4 0.48 0.52 2.49; C5 -1.35 -0.53 2.98; H6 -0.91 -1.58 1.71; H7 -1.69 -1.44 3.50; C8 -2.35 0.28 2.44; C9 -2.22 1.68 2.02; H10 -1.52 2.30 2.60; C11 -3.67 2.25 1.89; H12 -3.90 2.90 2.76; C13 -4.61 0.99 1.88; H14 -5.32 1.02 2.73; C15 -3.65 -0.21 2.01; H16 -4.03 -1.11 2.50; Al(s) -0.73 -2.30 0.12; Al(s) -1.55 1.65 0.04; Al(s) -3.93 3.25 0.12; Al(s) -5.56 0.87 0.08; Al(s) -3.21 -0.73 0.01"}}, "run_times": ["a search for a fragment's poses with the learned potential PET-MAD (100 atoms): 1,104 s on 16 vCPUs (Intel Xeon).", "a search for a step's saddles with the learned potential PET-MAD (100 atoms): 493 s on 16 vCPUs (AMD EPYC).", "rev-vdW-DF2 search for a saddle and its ends in our DFT code, with the learned potential PET-MAD choosing the steps (100 atoms): 1,812 s on 16 vCPUs (Intel Xeon).", "rev-vdW-DF2 relaxation of a slab in our DFT code (84 atoms): 53 s on 16 vCPUs (Intel Xeon).", "rev-vdW-DF2 single point on a slab in our DFT code, with a search for lower electronic states, 3 runs (84 to 100 atoms): 37 to 866 s each on 16 vCPUs (AMD EPYC, Intel Xeon).", "r²SCAN+rVV10 single point on a slab in our DFT code, with a search for lower electronic states, 2 runs (84 to 100 atoms): 130 to 388 s each on 16 vCPUs (AMD EPYC, Intel Xeon).", "optB88-vdW single point on a slab in our DFT code, with a search for lower electronic states, 2 runs (84 to 100 atoms): 73 to 180 s each on 16 vCPUs (Intel Xeon).", "RPBE single point on a slab in our DFT code, with a search for lower electronic states, 2 runs (84 to 100 atoms): 44 to 50 s each on 16 vCPUs (AMD EPYC, Intel Xeon).", "searches for saddles and their ends with a learned potential, and not DFT (100 atoms): 9 s on one shared H100.", "rev-vdW-DF2 force constants of an adsorbate by finite differences in our DFT code, 3 runs (100 atoms): 406 to 569 s each on 16 vCPUs (AMD EPYC)."]}